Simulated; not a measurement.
{"formula": "CoAuSe2", "space_group": "P2_1/m", "property": "orbital make-up of the electronic states", "method": {"name": "r²SCAN, with Löwdin's projections of the states", "program": "our DFT code", "known_error": "In our tests on 61 crystals, our DFT code and VASP agreed within 0.05 eV on a centre and 1 point on a share nine times in ten, but another choice of orbitals often changes a share by 10 to 60% of itself, and typically moves a centre by 0.1 eV, or by 0.3 for an early metal's d and 0.7 for a metal's p."}, "notes": ["Our DFT code projects the states on free atoms' orbitals, made orthogonal by Löwdin's method, and our own script averages over energy, so counts and shares are approximate.", "A shell's centre is the mean energy of the middle 80% of its filled states, over all its element's atoms, and its marks are the means around their 10% and 90% points. Its count includes its share of the bonds, so a formally empty shell has one too.", "Energies are from the Fermi level, and states are counted down to −12 eV, or −17 for Se 4p. A shell may have gaps between its marks, so its centre is a mean and needn't be a level. Weight in a distant band can pull a mark far out, and the centre too.", "Densities of states are of both spins, and are converged to about 5%, except beside narrow peaks and in dips. Those at the Fermi level are averaged over about 0.1 eV, so beside a steep edge they take in its tail.", "The rest of the states lies in shells that aren't named, such as most elements' outer s, or in no orbital, as between the atoms. Most metals' empty p shells aren't projected on, so their neighbours' counts and shares take in part of that weight.", "These states are calculated without spin–orbit coupling, which would split Au 5d and Se 4p."], "caution": "The crystal's structure or ground state is in some doubt; see the notes after the results.", "values": {"filled_shells": {"Co 3d": {"electrons_per_atom": 7.7, "centre_eV": -2.12, "lower_mark_eV": -4.3, "upper_mark_eV": -1.1}, "Au 5d": {"electrons_per_atom": 9.6, "centre_eV": -3.75, "lower_mark_eV": -5.3, "upper_mark_eV": -2.5}, "Se 4p": {"electrons_per_atom": 4.5, "centre_eV": -4.15, "lower_mark_eV": -6.8, "upper_mark_eV": -1.3}}, "states_at_the_fermi_level_per_eV_per_atom": 0.047, "mean_states_per_eV_per_atom_in_ranges_from_the_fermi_level": {"−1.5 to 0 eV": 0.59, "−0.3 to 0 eV": 0.074, "0 to 0.3 eV": 0.097, "0 to 1.5 eV": 0.46}, "shares_at_the_fermi_level_percent": {"Se 4p": 47, "Co 3d": 35, "Au 5d": 6, "the rest": 12}, "states_at_the_fermi_level_per_eV_per_atom_of_its_element": {"Co 3d": 0.066, "Au 5d": 0.01, "Se 4p": 0.044}}, "structure": {"cell": {"a": 6.133, "b": 3.54, "c": 7.55, "beta": 105.71}, "sites": [["Co", "2e", 0.2496, 0.25, 0.0026], ["Au", "2e", 0.7719, 0.25, 0.4989], ["Se", "2e", 0.6409, 0.25, 0.1645], ["Se", "2e", 0.8639, 0.25, 0.8334]], "relaxed_in": "r²SCAN", "starting_structure": "a calculated one from the Alexandria database"}, "ground_state": {"method": "r²SCAN", "program": "our DFT code", "energy_above_hull_meV_per_atom": 0, "magnetic_order": "none"}, "notes_on_the_results": {"notes": ["Within 1.5 eV of the Fermi level the density of states, per eV and atom and averaged over about 0.1 eV, is highest (1.87) at the lower end of that range. Within 1.5 eV of the Fermi level it is lowest (0.038) at −0.05 eV.", "The remaining notes are on the crystal's structure and ground state.", "The ground state's bands, in r²SCAN, touch or overlap only slightly, and that functional can close a real gap.", "Spin–orbit coupling takes the ground state's density of states at the Fermi level from 0.05 to 0.09 per eV per atom."]}, "run_times": {"this_property": ["Our DFT code, r²SCAN single point with density of states (8 atoms, 300 k-points, 1,881-point k-mesh for the density of states): 40 s on 16 vCPUs (Intel Xeon)."]}}